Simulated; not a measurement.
{"material": "amorphous Hf₀.₈Zr₀.₂O₂ on monolayer MoTe₂", "family": "amorphous insulators on monolayer channels", "design": {"channel": "MoTe2", "host": "Hf", "guest": "Zr", "share": 0.2, "nitrogen": 0}, "what": "one periodic stack of amorphous Hf₀.₈Zr₀.₂O₂ and monolayer MoTe₂, with two interfaces", "formula": "Hf36Mo12Zr9H8O94Te24", "method": "A stack is periodic, with one perfect trigonal prismatic sheet of 12 formula units between the two faces of a film of the insulator. The film was melted and quenched alone by the learned potential PET-MAD, with every mass set to 25 u, and four hydrogens on each face, which extra anions balance (two H₂O in an oxide). Restraints kept it within 21 Å, the anions apart, and each hydrogen on an anion near its face. That potential, with D3's dispersion, laid the sheet on the film and set the stack's height. Then r²SCAN+rVV10 relaxed its atoms for up to about eight steps at Γ, and r²SCAN at one other k-point lined up the sheet and the film's middle by the potentials at their atoms. The insulator's edges are medians over 6 cells of the glass alone, which PET-MAD quenched and r²SCAN relaxed. They are from PBE0 with 1/ε∞ of exact exchange, in one snapshot of PET-MAD's zero-point and 300 K vibrations. The sheet is cut from the 2H crystal, as r²SCAN+rVV10 relaxes that. Its edges are the free sheet's in HSE06, each moved as spin–orbit coupling moves r²SCAN's. The code is our DFT code, but for the crystal, the spin–orbit shifts and the glass's ε∞, which are VASP's.", "check_against_measurements": {"summary": "This method failed its check, against 20 barriers for holes by photoemission on MoS₂ and WS₂ of one or more layers. A change of insulator was 1.31 eV off (root mean square), where 0.5 was allowed and predicting no change gives 1.28. The values were 1.0 eV off, and the worst, one each of TiO₂ and ZnO, 2.5 eV. Three changes of channel on silica were 0.95 eV off, against 0.57. Six conduction edges by internal photoemission were from 0.4 eV too low to 1.4 eV too high. These figures are from before hydrogen was tethered to the anions in the melt. The channel's gap, which the barrier for electrons subtracts, is unchecked, as are the density, the permittivity and the bonds.", "properties": {}}, "caveats": ["The barriers rest on the dipoles of the film's faces, which the potential and the assumed amount of hydrogen set, and the standard errors leave that out. The potential feels no long-range field, and nothing keeps a film unpolarised. So a stack's barriers are for the film's middle, between faces whose own can differ by 2 eV. An insulator that is grown on a sheet may meet it quite differently, and its screening of the sheet's gap isn't included.", "A stack has a gap if r²SCAN gives it over 0.3 eV at its one k-point. The others are averaged in, and the mean is unsound if they are the majority.", "By our own rule, a cell is partly crystallised if its cations' strongest Bragg peak is over half a perfect crystal's. Glassy ones have 0.15 to 0.4 of it, and some lie between.", "The hybrid's gaps of these glasses can miss those of real films by about 2 eV either way. Silica's is 9.9 eV against a measured 8.9 (Afanas'ev and Stesmans, 2000).", "The quick quench leaves defects in some films, such as molecules of water, or silicon with under four anions."], "this_stack": {"electron_barrier_ev": 1.442, "hole_barrier_ev": 3.252, "r2scan_gap_at_one_k_point_ev": 1.496}, "mean_of_all_stacks": {"electron_barrier_ev": 1.819, "hole_barrier_ev": 2.875, "percent_with_a_gap": 100.0}, "partly_crystallised": false, "strongest_bragg_peak_of_the_cations": 0.319, "closest_pair_across_without_hydrogen": {"atoms": "Te–O", "angstrom": 3.08}, "hydrogens_on_no_anion": 0, "quench_ps": 14.1, "structure_from_learned_potential": {"lattice_angstrom": [[12.271, 0.0, 0.0], [-6.135, 10.627, 0.0], [0.0, 0.0, 22.076]], "sites_fractional": [["Mo", 0.1543, 0.6623, 0.0778], ["Te", 0.8203, 0.3292, 0.9957], ["Te", 0.8203, 0.3268, 0.1587], ["Mo", 0.3204, 0.9923, 0.0767], ["Te", 0.986, 0.6603, 0.9968], ["Te", 0.9884, 0.6614, 0.1604], ["Mo", 0.1534, 0.1622, 0.0772], ["Te", 0.8194, 0.8255, 0.9977], ["Te", 0.8197, 0.8286, 0.1603], ["Mo", 0.3202, 0.4939, 0.0772], ["Te", 0.9864, 0.1619, 0.996], ["Te", 0.9857, 0.1602, 0.1582], ["Mo", 0.4878, 0.8278, 0.0758], ["Te", 0.1533, 0.4957, 0.9966], ["Te", 0.1529, 0.4935, 0.1587], ["Mo", 0.4846, 0.3272, 0.0774], ["Te", 0.1531, 0.9921, 0.998], ["Te", 0.1541, 0.996, 0.1578], ["Mo", 0.653, 0.6606, 0.079], ["Te", 0.3197, 0.3274, 0.995], ["Te", 0.3191, 0.3275, 0.1589], ["Mo", 0.8195, 0.9938, 0.0771], ["Te", 0.488, 0.6597, 0.9958], ["Te", 0.485, 0.6608, 0.1586], ["Mo", 0.654, 0.161, 0.0765], ["Te", 0.3198, 0.8265, 0.9945], ["Te", 0.3234, 0.8278, 0.1583], ["Mo", 0.8208, 0.4945, 0.0786], ["Te", 0.4865, 0.161, 0.9955], ["Te", 0.4847, 0.1598, 0.1564], ["Mo", 0.9856, 0.8261, 0.079], ["Te", 0.6526, 0.4932, 0.998], ["Te", 0.6521, 0.4924, 0.1598], ["Mo", 0.986, 0.3277, 0.0774], ["Te", 0.6545, 0.9949, 0.9941], ["Te", 0.6534, 0.9944, 0.158], ["Hf", 0.9095, 0.1776, 0.3452], ["Hf", 0.3136, 0.6857, 0.696], ["O", 0.7934, 0.4531, 0.5761], ["O", 0.3109, 0.3524, 0.5763], ["O", 0.0561, 0.9664, 0.4423], ["O", 0.8802, 0.2932, 0.671], ["O", 0.3491, 0.3184, 0.3931], ["O", 0.3636, 0.5404, 0.4624], ["O", 0.5009, 0.2485, 0.5141], ["O", 0.1817, 0.8363, 0.4004], ["Hf", 0.7009, 0.285, 0.5139], ["O", 0.7829, 0.5735, 0.8732], ["O", 0.1121, 0.5179, 0.5129], ["O", 0.1324, 0.8791, 0.849], ["O", 0.716, 0.8419, 0.5259], ["O", 0.246, 0.7958, 0.6424], ["O", 0.4912, 0.168, 0.3603], ["O", 0.683, 0.6282, 0.7611], ["O", 0.5857, 0.6914, 0.4137], ["Zr", 0.4477, 0.5016, 0.6344], ["O", 0.4607, 0.7974, 0.6392], ["O", 0.8943, 0.4657, 0.7773], ["O", 0.7697, 0.0821, 0.7325], ["Hf", 0.7103, 0.1423, 0.6503], ["Hf", 0.3794, 0.21, 0.5875], ["O", 0.0869, 0.7235, 0.5187], ["O", 0.5521, 0.9012, 0.5411], ["O", 0.6893, 0.2778, 0.7111], ["O", 0.583, 0.3456, 0.7959], ["O", 0.0256, 0.1717, 0.6543], ["O", 0.5599, 0.4746, 0.4402], ["O", 0.8132, 0.2093, 0.5478], ["Hf", 0.3009, 0.4398, 0.777], ["O", 0.4411, 0.9378, 0.3402], ["O", 0.2148, 0.8768, 0.2814], ["Hf", 0.8002, 0.7128, 0.6861], ["O", 0.7114, 0.8307, 0.6993], ["O", 0.7865, 0.5336, 0.695], ["Hf", 0.4353, 0.5121, 0.3862], ["O", 0.0462, 0.1439, 0.3747], ["O", 0.3385, 0.1086, 0.787], ["Hf", 0.1154, 0.4743, 0.324], ["O", 0.4443, 0.5564, 0.8271], ["O", 0.6527, 0.8692, 0.8238], ["O", 0.8649, 0.5993, 0.3814], ["O", 0.5491, 0.7746, 0.3021], ["O", 0.5479, 0.0376, 0.6997], ["O", 0.6196, 0.2123, 0.5986], ["O", 0.6861, 0.3582, 0.4304], ["Hf", 0.5225, 0.1706, 0.7625], ["Hf", 0.9924, 0.8934, 0.8103], ["O", 0.0761, 0.3346, 0.5749], ["O", 0.8617, 0.1433, 0.441], ["O", 0.8263, 0.8283, 0.4042], ["O", 0.9355, 0.7275, 0.7589], ["O", 0.1757, 0.3845, 0.8555], ["O", 0.0157, 0.3626, 0.397], ["O", 0.1992, 0.509, 0.7373], ["Hf", 0.2668, 0.1704, 0.7225], ["Zr", 0.6131, 0.0925, 0.3759], ["O", 0.373, 0.7383, 0.4151], ["Hf", 0.981, 0.3054, 0.4882], ["Hf", 0.6963, 0.8689, 0.3554], ["Zr", 0.7392, 0.0292, 0.5087], ["O", 0.9671, 0.5084, 0.3048], ["Zr", 0.1996, 0.9514, 0.4947], ["O", 0.5258, 0.3908, 0.6144], ["O", 0.1546, 0.9535, 0.7255], ["O", 0.1418, 0.2855, 0.481], ["O", 0.6315, 0.9189, 0.4294], ["O", 0.049, 0.9056, 0.5554], ["O", 0.9629, 0.0277, 0.77], ["O", 0.9844, 0.7041, 0.6388], ["Hf", 0.7385, 0.5042, 0.792], ["Zr", 0.8739, 0.438, 0.3905], ["O", 0.0405, 0.5282, 0.6465], ["O", 0.4461, 0.6024, 0.7082], ["Hf", 0.8405, 0.27, 0.7734], ["Hf", 0.9954, 0.9462, 0.3495], ["O", 0.8153, 0.6841, 0.4969], ["Hf", 0.9851, 0.5635, 0.5643], ["O", 0.8905, 0.4148, 0.4853], ["Hf", 0.8793, 0.0155, 0.6897], ["Hf", 0.0636, 0.7028, 0.3284], ["Zr", 0.5673, 0.7034, 0.78], ["O", 0.4831, 0.6342, 0.5618], ["O", 0.5974, 0.5468, 0.3318], ["O", 0.447, 0.7848, 0.7592], ["O", 0.8341, 0.8131, 0.8549], ["O", 0.1782, 0.7263, 0.7515], ["O", 0.3266, 0.8907, 0.4916], ["O", 0.4365, 0.979, 0.8097], ["Zr", 0.896, 0.8694, 0.5012], ["O", 0.718, 0.0391, 0.3293], ["Hf", 0.1882, 0.1737, 0.4263], ["Hf", 0.4942, 0.287, 0.4274], ["O", 0.3007, 0.999, 0.5826], ["Hf", 0.3845, 0.7517, 0.3263], ["O", 0.8961, 0.2236, 0.8507], ["O", 0.6241, 0.1654, 0.2705], ["O", 0.4286, 0.1942, 0.6801], ["Hf", 0.7296, 0.6247, 0.4179], ["O", 0.3249, 0.6994, 0.5315], ["O", 0.2686, 0.529, 0.6294], ["Hf", 0.2083, 0.7024, 0.4623], ["O", 0.2268, 0.1392, 0.5194], ["O", 0.3101, 0.5378, 0.3348], ["Hf", 0.6195, 0.8008, 0.6121], ["O", 0.8679, 0.9766, 0.3104], ["O", 0.3144, 0.0935, 0.4337], ["O", 0.9383, 0.0562, 0.5326], ["O", 0.0592, 0.0528, 0.8718], ["Hf", 0.3789, 0.8695, 0.5772], ["O", 0.7433, 0.0023, 0.6173], ["O", 0.6621, 0.1563, 0.8098], ["Hf", 0.1066, 0.1799, 0.5708], ["O", 0.9379, 0.8914, 0.6613], ["Zr", 0.0695, 0.3703, 0.6694], ["Hf", 0.3101, 0.001, 0.3539], ["O", 0.2127, 0.2463, 0.7898], ["O", 0.7864, 0.2605, 0.3552], ["O", 0.2072, 0.6664, 0.294], ["O", 0.1862, 0.0586, 0.3358], ["Hf", 0.5896, 0.9695, 0.7799], ["O", 0.0232, 0.3073, 0.2849], ["O", 0.1988, 0.1148, 0.6342], ["O", 0.6311, 0.1201, 0.468], ["Hf", 0.0007, 0.6155, 0.7189], ["Hf", 0.6719, 0.3812, 0.6448], ["O", 0.0847, 0.5923, 0.3981], ["Hf", 0.2558, 0.9084, 0.7884], ["O", 0.3389, 0.3613, 0.7007], ["O", 0.6529, 0.6471, 0.6299], ["Hf", 0.2598, 0.4916, 0.5401], ["O", 0.0153, 0.2833, 0.7529], ["Hf", 0.1223, 0.8943, 0.6363], ["Hf", 0.5009, 0.7419, 0.4808], ["O", 0.9797, 0.801, 0.3057], ["Zr", 0.0359, 0.1975, 0.8288], ["H", 0.6134, 0.5708, 0.2899], ["H", 0.1664, 0.9087, 0.2615], ["H", 0.711, 0.228, 0.2798], ["H", 0.5777, 0.2081, 0.2792], ["H", 0.7973, 0.6588, 0.8777], ["H", 0.1481, 0.4398, 0.8713], ["H", 0.7771, 0.8478, 0.8535], ["H", 0.1337, 0.0699, 0.894]]}, "structure_after_r2scan": {"lattice_angstrom": [[12.271, 0.0, 0.0], [-6.135, 10.627, 0.0], [0.0, 0.0, 22.076]], "sites_fractional": [["Mo", 0.1438, 0.6652, 0.0785], ["Te", 0.8089, 0.3236, 0.9938], ["Te", 0.8094, 0.3215, 0.1606], ["Mo", 0.3186, 0.9866, 0.0774], ["Te", 0.9761, 0.6553, 0.995], ["Te", 0.9775, 0.656, 0.1625], ["Mo", 0.1422, 0.1657, 0.078], ["Te", 0.8079, 0.8197, 0.9956], ["Te", 0.8071, 0.8215, 0.1619], ["Mo", 0.3174, 0.4876, 0.0769], ["Te", 0.9759, 0.1568, 0.9946], ["Te", 0.9733, 0.1532, 0.1609], ["Mo", 0.4692, 0.813, 0.0755], ["Te", 0.1416, 0.4896, 0.0008], ["Te", 0.1428, 0.4882, 0.1551], ["Mo", 0.4639, 0.3117, 0.0779], ["Te", 0.1425, 0.9875, 0.0031], ["Te", 0.1423, 0.9894, 0.1542], ["Mo", 0.6411, 0.6619, 0.0782], ["Te", 0.3083, 0.3209, 0.9934], ["Te", 0.3079, 0.3225, 0.162], ["Mo", 0.8167, 0.9878, 0.0769], ["Te", 0.4767, 0.6533, 0.9929], ["Te", 0.474, 0.6542, 0.1602], ["Mo", 0.6421, 0.1639, 0.0771], ["Te", 0.309, 0.8207, 0.9931], ["Te", 0.3152, 0.822, 0.1602], ["Mo", 0.8184, 0.489, 0.0786], ["Te", 0.4748, 0.1549, 0.9937], ["Te", 0.4727, 0.1538, 0.1596], ["Mo", 0.9655, 0.8115, 0.079], ["Te", 0.6406, 0.4859, 0.0013], ["Te", 0.6408, 0.4869, 0.1559], ["Mo", 0.9663, 0.3132, 0.0778], ["Te", 0.6433, 0.9899, 0.9982], ["Te", 0.6422, 0.9878, 0.1543], ["Hf", 0.9105, 0.1766, 0.3454], ["Hf", 0.3157, 0.6864, 0.6956], ["O", 0.8016, 0.4554, 0.5765], ["O", 0.3134, 0.3533, 0.5769], ["O", 0.0591, 0.9662, 0.4426], ["O", 0.8859, 0.2984, 0.6691], ["O", 0.3519, 0.3206, 0.3932], ["O", 0.3644, 0.5417, 0.4625], ["O", 0.5029, 0.2501, 0.5138], ["O", 0.1857, 0.838, 0.4005], ["Hf", 0.7027, 0.2857, 0.5128], ["O", 0.7788, 0.5733, 0.874], ["O", 0.1128, 0.5224, 0.5151], ["O", 0.1352, 0.879, 0.8478], ["O", 0.7206, 0.8433, 0.5273], ["O", 0.2486, 0.7982, 0.6413], ["O", 0.4929, 0.1701, 0.36], ["O", 0.6854, 0.6294, 0.7601], ["O", 0.5878, 0.6914, 0.4153], ["Zr", 0.4507, 0.5031, 0.634], ["O", 0.4623, 0.7973, 0.6388], ["O", 0.8966, 0.4687, 0.7773], ["O", 0.7747, 0.0874, 0.7307], ["Hf", 0.7168, 0.1468, 0.648], ["Hf", 0.3832, 0.213, 0.5871], ["O", 0.0936, 0.7315, 0.5197], ["O", 0.5555, 0.9025, 0.5416], ["O", 0.6944, 0.2786, 0.7094], ["O", 0.5874, 0.3492, 0.7913], ["O", 0.0301, 0.1739, 0.6542], ["O", 0.5595, 0.4761, 0.4427], ["O", 0.8128, 0.2081, 0.5491], ["Hf", 0.3065, 0.442, 0.777], ["O", 0.4409, 0.9367, 0.3418], ["O", 0.2151, 0.8806, 0.2813], ["Hf", 0.802, 0.7144, 0.6859], ["O", 0.7146, 0.8336, 0.6994], ["O", 0.7903, 0.5364, 0.6944], ["Hf", 0.4372, 0.5139, 0.3864], ["O", 0.0467, 0.1446, 0.3766], ["O", 0.3416, 0.1109, 0.7863], ["Hf", 0.116, 0.473, 0.3226], ["O", 0.4487, 0.5599, 0.8272], ["O", 0.6558, 0.873, 0.8231], ["O", 0.8658, 0.5999, 0.3819], ["O", 0.5499, 0.7723, 0.3043], ["O", 0.5519, 0.0401, 0.6967], ["O", 0.6227, 0.2162, 0.5979], ["O", 0.6869, 0.362, 0.4301], ["Hf", 0.5253, 0.1721, 0.7609], ["Hf", 0.9972, 0.8977, 0.8098], ["O", 0.0783, 0.3357, 0.5747], ["O", 0.8637, 0.1443, 0.4414], ["O", 0.8278, 0.8275, 0.4054], ["O", 0.9378, 0.7291, 0.7581], ["O", 0.1807, 0.3871, 0.8549], ["O", 0.0194, 0.3639, 0.3966], ["O", 0.2048, 0.5106, 0.7377], ["Hf", 0.2689, 0.1718, 0.7221], ["Zr", 0.6147, 0.094, 0.3751], ["O", 0.3743, 0.7386, 0.4153], ["Hf", 0.9834, 0.3063, 0.4876], ["Hf", 0.698, 0.8685, 0.3562], ["Zr", 0.7429, 0.0303, 0.5086], ["O", 0.97, 0.5088, 0.3056], ["Zr", 0.2034, 0.9529, 0.4942], ["O", 0.5301, 0.3933, 0.6149], ["O", 0.1578, 0.9547, 0.7249], ["O", 0.1458, 0.2885, 0.481], ["O", 0.6345, 0.9182, 0.4307], ["O", 0.0526, 0.9093, 0.5557], ["O", 0.9693, 0.0321, 0.7687], ["O", 0.9891, 0.7059, 0.6378], ["Hf", 0.742, 0.5084, 0.7922], ["Zr", 0.8754, 0.439, 0.3898], ["O", 0.0481, 0.5338, 0.6486], ["O", 0.4498, 0.6035, 0.7082], ["Hf", 0.8439, 0.273, 0.7729], ["Hf", 0.9978, 0.9481, 0.3501], ["O", 0.82, 0.6847, 0.4978], ["Hf", 0.9916, 0.5743, 0.5685], ["O", 0.8891, 0.4077, 0.4823], ["Hf", 0.8833, 0.018, 0.6893], ["Hf", 0.0662, 0.7043, 0.3288], ["Zr", 0.5715, 0.7063, 0.7803], ["O", 0.4853, 0.6359, 0.5617], ["O", 0.6018, 0.548, 0.334], ["O", 0.4512, 0.7869, 0.7579], ["O", 0.8346, 0.8135, 0.8503], ["O", 0.1831, 0.7281, 0.7512], ["O", 0.3319, 0.8935, 0.4915], ["O", 0.4407, 0.9819, 0.8075], ["Zr", 0.899, 0.8698, 0.5014], ["O", 0.7183, 0.0377, 0.3302], ["Hf", 0.1915, 0.1749, 0.4259], ["Hf", 0.4962, 0.2893, 0.4274], ["O", 0.3046, 0.0019, 0.5822], ["Hf", 0.3857, 0.7515, 0.3263], ["O", 0.9005, 0.2284, 0.8497], ["O", 0.6199, 0.1541, 0.2726], ["O", 0.4302, 0.1946, 0.6794], ["Hf", 0.7306, 0.6235, 0.4194], ["O", 0.3275, 0.7015, 0.5317], ["O", 0.2717, 0.53, 0.6295], ["Hf", 0.2103, 0.7043, 0.4625], ["O", 0.2302, 0.1416, 0.5188], ["O", 0.3112, 0.5389, 0.3356], ["Hf", 0.622, 0.8025, 0.6123], ["O", 0.8701, 0.9786, 0.3119], ["O", 0.3176, 0.0941, 0.4338], ["O", 0.9417, 0.0589, 0.532], ["O", 0.0591, 0.0526, 0.8712], ["Hf", 0.3841, 0.8731, 0.5771], ["O", 0.7474, 0.0033, 0.6172], ["O", 0.6653, 0.1584, 0.808], ["Hf", 0.1099, 0.1816, 0.5702], ["O", 0.9402, 0.8932, 0.6611], ["Zr", 0.074, 0.3723, 0.6694], ["Hf", 0.3126, 0.0032, 0.3531], ["O", 0.2155, 0.2479, 0.789], ["O", 0.7881, 0.26, 0.3566], ["O", 0.2084, 0.6687, 0.2952], ["O", 0.1886, 0.0631, 0.3381], ["Hf", 0.593, 0.9721, 0.7779], ["O", 0.0226, 0.3054, 0.285], ["O", 0.2011, 0.1154, 0.6338], ["O", 0.6341, 0.1223, 0.4676], ["Hf", 0.0046, 0.6185, 0.7206], ["Hf", 0.6772, 0.3842, 0.6444], ["O", 0.0846, 0.594, 0.3997], ["Hf", 0.2593, 0.911, 0.7878], ["O", 0.3437, 0.3629, 0.7008], ["O", 0.6548, 0.6487, 0.6299], ["Hf", 0.2614, 0.4941, 0.5399], ["O", 0.0185, 0.2852, 0.7523], ["Hf", 0.1283, 0.8988, 0.6353], ["Hf", 0.5025, 0.7434, 0.481], ["O", 0.9812, 0.802, 0.308], ["Zr", 0.0404, 0.2012, 0.8294], ["H", 0.6192, 0.5634, 0.2913], ["H", 0.1669, 0.9115, 0.2598], ["H", 0.7092, 0.2159, 0.2704], ["H", 0.5784, 0.2035, 0.2765], ["H", 0.7973, 0.6597, 0.8799], ["H", 0.1586, 0.4436, 0.8746], ["H", 0.7816, 0.8525, 0.8529], ["H", 0.119, 0.0593, 0.9017]]}, "definitions": "The barrier for holes is the channel's valence edge less the insulator's, and that for electrons is the insulator's conduction edge less the channel's. By our own rule, the glass's valence edge passes over one filled level for every 20 anions, which in oxides usually puts it 0.2 to 0.7 eV under the highest, and with nitrogen can put it further. Its conduction edge passes over up to as many empty levels that are spread over fewer than ten atoms.", "run_times": ["r²SCAN and HSE06 on the channel in our DFT code, 2 runs (3 to 12 atoms): 17 to 235 s each on 16 vCPUs (AMD EPYC, Intel Xeon).", "melt, quench and vibrations of the glass with PET-MAD, 6 runs (105 atoms): 1,433 to 2,146 s each on 4 vCPUs (AMD EPYC).", "r²SCAN relaxation of the glass in our DFT code, 6 runs (105 atoms): 159 to 619 s each on 16 vCPUs (AMD EPYC, Intel Xeon).", "levels of the glass in our DFT code, once with HSE06 and twice with dielectric-dependent PBE0, 6 runs (105 atoms): 418 to 557 s each on 16 vCPUs (AMD EPYC).", "melt and quench of the film with PET-MAD, 16 runs (147 atoms): 833 to 2,819 s each on 4 vCPUs (AMD EPYC, Intel Xeon).", "relaxation of the sheet on the film with PET-MAD and D3, 16 runs (183 atoms): 457 to 833 s each on 4 vCPUs (AMD EPYC).", "r²SCAN+rVV10 relaxation of the stack in our DFT code, 16 runs (183 atoms): 135 to 378 s each on 16 vCPUs (AMD EPYC, Intel Xeon)."]}